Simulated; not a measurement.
{"formula": "BaFeAl3", "space_group": "Pm-3m", "property": "magnetic moments under pressure", "method": {"name": "r²SCAN, from cells of slightly less and more volume with the shape and atoms relaxed, at 0 K", "program": "dft", "known_error": "In our tests of r²SCAN on three strongly magnetic metals, the net moment's fall with pressure was within 12% of the measured one in two of them, but three times too small in YFe₂, and in 29 crystals whose d ln m/d ln V was 1 or more, another meta-GGA found no magnetic order in half, and typically differed by a factor of two in the rest."}, "notes": ["The remaining notes are on the crystal's structure and ground state.", "r²SCAN puts the magnetic metals Cr, Fe and Co too low in energy beside many of their compounds, so one that has been made can seem unstable, most of all where that element is among its competing phases.", "r²SCAN can give a metal moments that are too large, or that the real one lacks, and can choose the wrong order."], "structure": {"cell": {"a": 4.727}, "sites": [["Ba", "1a", 0, 0, 0], ["Fe", "1b", 0.5, 0.5, 0.5], ["Al", "3c", 0, 0.5, 0.5]], "relaxed_in": "r²SCAN", "starting_structure": "a calculated one from the Alexandria database"}, "values": {"log_moment_slope_with_log_volume": 3.81, "hydrostatic_bulk_modulus_GPa": 55.5}, "ground_state": {"method": "r²SCAN", "program": "dft", "energy_above_hull_meV_per_atom": 108, "magnetic_order": "antiferromagnetic"}, "notes_on_the_results": {"notes": ["With 2% less and more volume (steps of 0.02 in ln V), and the shape and atoms relaxed, in the same magnetic order, the pressure changes by +1.15 and −1.07 GPa, which is a bulk modulus of 55.5 GPa.", "The integral of the spin density's size, which is 0.43 μB per atom, changes by −8.05% when squeezed and by +7.19% when stretched, so d ln m/d ln V is 3.81."]}, "run_times": {"this_property": ["r²SCAN relaxation in a fixed cell, 3 runs (10 atoms, 432 k-points, spin-polarised, 1 step): 6 to 7 s each on 16 vCPUs (Intel Xeon), summing to 19 s."]}}